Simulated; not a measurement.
{"formula": "Mg14NiAlO16", "space_group": "P4/mmm", "property": "effective masses", "method": {"name": "r²SCAN+U without spin–orbit coupling or phonons, as the bare bands' conductivity masses, averaged over each edge's carriers at 300 K", "program": "The DFT code and BoltzTraP2 26.3.1"}, "notes": ["A carrier's mass is the harmonic mean over directions.", "The distance to the next band is the least at one k-point, among the states within 0.1 eV of the edge.", "The masses are averaged over magnetic domains.", "The moments are held in their order, which a real crystal may have lost at 300 K. Another order, even of nearly the same energy, can halve or double a heavy mass.", "Values are capped at 50 mₑ. A heavier mass is only rough, and the interpolation's noise can make it far too light.", "The calculated cell is nearly 32 copies of a smaller one. That folds the bands, so the next band can be the same one, brought from another wavevector.", "These masses can depend strongly on the U, and with the same U two codes differed by a quarter in one of our tests. Real carriers in such a crystal may hop as small polarons, which are left out.", "The remaining notes are on the crystal's structure and ground state.", "In our tests on oxides, the gap in r²SCAN with a U missed measured ones by 0.5 eV on average, and was about as often too wide as too narrow.", "r²SCAN+U can choose the wrong magnetic order, or give one to a crystal that really has none."], "caution": "Some of these results are doubtful; see the notes after them.", "structure": {"cell": {"a": 8.443, "c": 4.168}, "sites": [["Mg", "2e", 0, 0.5, 0.5], ["Mg", "4k", 0.2445, 0.2445, 0.5], ["Mg", "4l", 0.2455, 0, 0], ["Mg", "4n", 0.2479, 0.5, 0], ["Ni", "1b", 0, 0, 0.5], ["Al", "1d", 0.5, 0.5, 0.5], ["O", "1a", 0, 0, 0], ["O", "1c", 0.5, 0.5, 0], ["O", "2f", 0, 0.5, 0], ["O", "4j", 0.2509, 0.2509, 0], ["O", "4m", 0.269, 0, 0.5], ["O", "4o", 0.2716, 0.5, 0.5]], "relaxed_in": "r²SCAN+U (U = 2.4 eV on Ni)", "starting_structure": "a calculated one from the Materials Project"}, "values": {"electron_mass_mₑ": 0.37, "electron_density_of_states_mass_mₑ": 0.36, "effective_density_of_conduction_states_at_300_K_per_cm3": 5.5e+18, "distance_to_the_next_conduction_band_of_its_spin_eV": 1.94, "hole_mass_mₑ": "over 50", "hole_masses_by_direction_mₑ": {"in the ab plane": "over 50", "along c": "over 50"}, "hole_density_of_states_mass_mₑ": 14, "effective_density_of_valence_states_at_300_K_per_cm3": 1.4e+21, "distance_to_the_next_valence_band_of_its_spin_eV": 0.83}, "ground_state": {"method": "r²SCAN+U", "program": "dft", "energy_above_hull_meV_per_atom": 90, "magnetic_order": "antiferromagnetic"}, "notes_on_the_results": {"notes": ["Holes: 52 mₑ in the ab plane and 270 along c, with a harmonic mean of 71. Their density-of-states mass, with all bands and valleys, is 14.4 mₑ. At the edge's own wavevector, the next band of its spin lies 0.83 eV lower. Among the states within 0.1 eV of the edge, that vertical distance is no smaller.", "The gap of these bands, 0.96 eV, is well under HSE06's, 1.80, but HSE06 can overstate the gaps of such compounds, so either may be the nearer.", "The remaining notes are on the crystal's structure and ground state.", "The lowest calculated mixture of competing phases rests on the fitted energy of Ni, with which that metal's compounds are usually off by 0.1 eV for each of its atoms, and seldom by over 0.3. Alloys and other metal-rich compounds of Ni are left out in r²SCAN+U, and one of them might lower the mixture."], "on_the_method": {"known_error": "We have no test on magnets or on bands as narrow as its holes', whose masses depend strongly on the functional and the U, and whose real carriers often hop as small polarons."}}, "run_times": {"this_property": ["r²SCAN+U single point with band energies, 6 runs (64 atoms, 90 k-points, spin-polarised): from 41 s (bands at 37 k-points) to 15 min (bands at 320 k-points) on 16 vCPUs, summing to 25 min.", "BoltzTraP2, band interpolation and Boltzmann transport (64 atoms, 4 bands, 176 irreducible k-points): 4 s on 4 vCPUs (AMD EPYC).", "Together these used 6.7 vCPU-hours."]}}